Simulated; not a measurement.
{"material": "amorphous InGaZnO₄", "defect": "interstitial Ni", "method": "These results are calculated by density functional theory, in the hybrid HSE06 unless a key names another functional. The film is modelled by 6 periodic cells, with no surface, which were chosen from 8 for a low energy and a wide gap. First the learned potential PET-MAD-S 1.6 quenched them from the melt at about 60 K/ps, with springs to keep hot anions from pairing. r²SCAN then aged each by keeping whichever of over 100 local disturbances lowered it, and r²SCAN+rVV10 relaxed it to zero stress. Plain r²SCAN then relaxed its atoms once more. Each site is a random hollow of a cell. The film only relaxes about the defect, and isn't melted or annealed with it, so an impurity that was there during growth may be bonded otherwise. The search can move the defect by a bond or more, and to another place at each charge. Our plane-wave PAW DFT code relaxed each charge at fixed volume and spin, first in r²SCAN (500 eV) from distorted starts and from the neighbouring charges' structures, and then in HSE06 (450 eV) from the best of those, at the k-point (¼, ¼, ¼), with Γ too for the band edges. Spin–orbit coupling and zero-point motion are left out. Charged cells have Kumagai and Oba's correction, and vertical levels that of Gake et al., both in our own code, with the film's dielectric constants from perturbation theory in r²SCAN, at Γ in one to three of its cells.", "known_error": "In our tests, mostly on vacancies, H and main-group guests in oxides and nitrides, a site's thermodynamic level in HSE06 moved by 0.05 eV in VASP at the same structures (root mean square), by 0.2 in a cell four times as large, and by 0.2 with 60% more starts, which moved a mean of six sites by 0.1. Most hardly moved, and a few by 1 eV or more. Those starts moved HSE06's vertical levels by 0.4 eV, and formation energies in both HSE06 and r²SCAN by 0.2, apart from two sites in Si₃N₄. Where we compared them, HSE06's gaps of such cells lay from about 1.5 eV under measured ones (SiO₂ and AlN) to about 1 over (Nb₂O₅), so whether a level near an edge is in a real film's gap isn't settled.", "check_against_measurements": "In HSE06, eleven vertical levels in amorphous oxides were 0.9 eV from measured absorption, photoemission and detrapping energies (root mean square), which misses our bar of 0.6, though an absorption also has the attraction that these leave out. The error in a change was 1.2 eV, against 2.1 for predicting none. HSE06's thermodynamic levels in two silicate glasses failed against redox potentials in melts: under 80% of pairs were in order, and changes were worse than predicting none. A melt compensates each charge and these cells don't, and the errors follow the defect's charge, by about 1 eV for each unit.", "definitions": "A level is the Fermi level at which two relaxed charges are equal in energy, whatever barrier lies between them. A vertical level keeps the atoms of its first charge, and has no attraction between electron and hole. Each method's edges are its own highest filled and lowest empty levels of the same cell with nothing added. They can be tail states, and they and the film's own traps can lie on the miscoordinated atoms that a fast quench leaves. U is the level at which a charge gains an electron less that at which it loses one. It is given only at sites where every carrier is on or beside the defect, and the spin on the Ni changes in both steps with no bond between anions made or broken, so its mean needn't be the difference of the mean levels. A carrier counts as spread if under about half of it lies in a sphere of 15 atoms' volume. So small a cell can't hold a shallow, hydrogen-like state. A state with no unpaired electron is spin-restricted. Each method has its own state of each charge, which is the lowest that it found, except that one with a spread carrier has to be 0.7 eV lower to count, and one with a carrier trapped elsewhere 0.5 eV. Charges that weren't tried can be lower, as the film itself can trap further carriers. A bond is any contact within 0.45 Å of the covalent radii's sum that no third atom bridges at over 80°. Formation energies have the Fermi level at the method's own valence edge, and exchange atoms with fcc Ni. They leave out what the glass itself gained, where undoing the defect shows a gain. If the Ni held all the change, its formal valence would be the charge. An atom's spin or share is that in its Voronoi cell.", "charges_tried": ["+3", "+2", "+1", "0"], "charges_left_out_as_too_large_for_the_cell": ["+4"], "site": "6 of 6", "place_angstrom": [8.27, 3.55, 3.64], "the_host_cells_atoms_by_number_of_bonds_in_r2scan": {"Ga": {"4": 10, "5": 4, "6": 1}, "In": {"5": 8, "6": 7}, "O": {"3": 29, "4": 31}, "Zn": {"3": 1, "4": 10, "5": 4}}, "structure_before_relaxing_made_from_the_r2scan_host": {"lattice_angstrom": [[10.852, 0.009, 0.116], [0.005, 11.096, 0.023], [0.115, 0.02, 10.898]], "positions_angstrom": {"Ga1": [1.98, 8.16, 0.97], "Ga2": [5.51, 4.21, 3.62], "Ga3": [10.78, 1.68, 2.45], "Ga4": [3.16, 4.22, 8.77], "Ga5": [2.85, 0.72, 4.8], "Ga6": [7.01, 8.14, 6.9], "Ga7": [9.15, 3.21, 10.74], "Ga8": [-0.01, 5.17, 2.72], "Ga9": [3.76, 7.09, 9.47], "Ga10": [5.55, 5.18, 7.57], "Ga11": [4.86, 7.73, 2.02], "Ga12": [4.9, 6.99, 5.09], "Ga13": [1.64, 10.48, 9.37], "Ga14": [3.97, 1.52, 7.95], "Ga15": [0.06, 2.41, 5.04], "In16": [0.74, 5.44, 10.12], "In17": [9.33, 0.13, 10.84], "In18": [3.83, 9.48, 6.91], "In19": [6.89, 8.58, 10.39], "In20": [1.81, 6.89, 6.87], "In21": [9.7, 8.4, 8.48], "In22": [9.42, 7.43, 0.89], "In23": [0.25, 2.29, 8.01], "In24": [10.63, 9.72, 3.07], "In25": [7.03, 9.74, 2.78], "In26": [8.84, 0.07, 5.67], "In27": [7.78, 1.88, 2.81], "In28": [2.65, 11.22, 1.82], "In29": [6.36, 1.34, 10.68], "In30": [6.59, 5.05, 0.94], "O31": [7.24, 0.03, 4.24], "O32": [2.4, 2.44, 8.46], "O33": [6.36, 2.83, 1.26], "O34": [9.89, 6.07, 4.13], "O35": [5.69, 9.21, 1.35], "O36": [6.45, 10.56, 9.72], "O37": [4.61, 5.48, 9.2], "O38": [4.25, 0.77, 0.54], "O39": [7.52, 0.29, 1.38], "O40": [4.84, 8.38, 10.06], "O41": [3.23, 7.75, 5.34], "O42": [2.32, 6.85, 10.66], "O43": [8.4, 1.73, 9.76], "O44": [2.53, 4.11, 10.57], "O45": [-0.14, 0.96, 6.41], "O46": [4.26, 1.05, 6.19], "O47": [8.71, 8.5, 2.8], "O48": [10.74, 3.49, 9.83], "O49": [7.59, 7.55, 8.59], "O50": [2.96, 8.03, 8.11], "O51": [9.97, 6.67, 9.68], "O52": [7.92, 4.44, 10.33], "O53": [2.38, 10.36, 5.8], "O54": [7.41, 1.24, 6.77], "O55": [4.79, 6.08, 1.21], "O56": [9.07, 9.21, 10.45], "O57": [1.63, 5.49, 5.31], "O58": [1.62, 2.02, 1.53], "O59": [10.26, 9.62, 5.09], "O60": [10.41, 0.04, 1.59], "O61": [4.02, 0.57, 3.37], "O62": [1.85, 5.41, 2.53], "O63": [0.33, 8.14, 1.71], "O64": [2.05, 2.44, 4.96], "O65": [2.31, 9.88, 11.06], "O66": [9.35, 2.55, 1.52], "O67": [4.03, 3.65, 2.54], "O68": [5.84, 9.59, 6.77], "O69": [3.09, 8.12, 2.42], "O70": [3.36, 10.88, 8.65], "O71": [6.24, 2.58, 4.07], "O72": [5.53, 6.85, 6.8], "O73": [7.85, 7.39, 5.49], "O74": [10.42, 3.55, 6.54], "O75": [10.58, 7.14, 6.85], "O76": [5.79, 7.75, 3.66], "O77": [4.19, 3.95, 7.16], "O78": [1.3, 11.23, 3.43], "O79": [8.48, 9.68, 7.24], "O80": [10.24, 5.44, 1.14], "O81": [9.61, 1.44, 4.08], "O82": [7.25, 4.56, 7.67], "O83": [7.41, 6.98, 0.69], "O84": [0.5, 0.83, 9.68], "O85": [4.46, 5.23, 4.71], "O86": [0.61, 9.52, 8.22], "O87": [7.01, 5.08, 3.0], "O88": [1.76, 5.32, 8.25], "O89": [5.48, 2.07, 8.86], "O90": [0.21, 3.41, 3.37], "Zn91": [6.93, 10.81, 7.91], "Zn92": [4.45, 10.25, 10.31], "Zn93": [3.23, 5.01, 1.14], "Zn94": [7.74, 6.73, 3.68], "Zn95": [10.51, 5.32, 5.87], "Zn96": [1.59, 2.38, 10.54], "Zn97": [7.19, 2.69, 8.01], "Zn98": [9.67, 7.8, 5.23], "Zn99": [2.2, 3.36, 3.05], "Zn100": [2.99, 4.13, 5.66], "Zn101": [5.96, 1.13, 5.34], "Zn102": [0.63, 10.22, 6.4], "Zn103": [4.82, 1.91, 2.2], "Zn104": [8.26, 5.74, 8.96], "Zn105": [2.43, 6.71, 3.83], "Ni106": [8.27, 3.55, 3.64]}}, "gap_in_hse06_ev": 2.77, "gap_in_r2scan_ev": 1.54, "levels": [{"charges": "+3/+2", "above_valence_edge_in_hse06_ev": 0.93, "below_conduction_edge_in_hse06_ev": 1.84, "above_valence_edge_in_r2scan_ev": 0.49}, {"charges": "+2/+1", "above_valence_edge_in_hse06_ev": 2.14, "below_conduction_edge_in_hse06_ev": 0.63, "above_valence_edge_in_r2scan_ev": 1.19}, {"charges": "+1/0", "above_valence_edge_in_hse06_ev": 3.63, "below_conduction_edge_in_hse06_ev": -0.86, "above_valence_edge_in_r2scan_ev": 2.27, "notes_on_hse06": ["Here it lies above the conduction edge, so charge 0 is at best metastable."]}], "vertical_levels": [{"from_charge": "+3", "to_charge": "+2", "above_valence_edge_in_hse06_ev": 2.26, "below_conduction_edge_in_hse06_ev": 0.51}, {"from_charge": "+1", "to_charge": "+2", "above_valence_edge_in_hse06_ev": 0.93, "below_conduction_edge_in_hse06_ev": 1.83}, {"from_charge": "0", "to_charge": "+1", "above_valence_edge_in_hse06_ev": 2.37, "below_conduction_edge_in_hse06_ev": 0.4}], "u_by_charge_in_hse06_ev": {"+2": 1.21, "+1": 1.49}, "states_in_hse06": [{"charge": "+3", "unpaired_electrons": 1, "carriers": "on or beside the defect", "lowest_of_the_charges_tried_at_fermi_levels": "below 0.93 eV", "formation_energy_in_r2scan_ev": -2.44, "correction_included_in_hse06_ev": 1.51, "bonds_of_the_added_Ni": "O at 1.80, O at 1.83, O at 1.84, O at 1.86 Å", "atoms_with_most_spin": [{"atom": "Ni106", "spin": 0.98}], "other_minima": [{"uncorrected_energy_over_this_in_hse06_ev": 0.76, "unpaired_electrons": 3, "carriers": "some trapped elsewhere in the film"}], "unpaired_electrons_tried_in_either_method": [1, 3], "starts": {"HSE06": 2, "r²SCAN": 23}, "largest_force_ev_per_angstrom": 0.019, "relaxed_positions_of_atoms_that_moved_over_0.15_angstrom": {"Ga1": [1.78, 8.12, 0.93], "Ga2": [5.22, 4.61, 3.46], "Ga3": [11.35, 1.15, 2.45], "Ga5": [3.4, 1.11, 5.1], "Ga6": [6.94, 7.96, 6.84], "Ga8": [-0.34, 4.38, 2.44], "Ga9": [3.78, 7.04, 9.62], "Ga11": [4.63, 7.77, 1.88], "Ga12": [4.63, 7.24, 5.05], "Ga13": [1.67, 10.35, 9.27], "Ga14": [4.12, 1.52, 8.07], "Ga15": [-0.4, 2.57, 5.18], "In16": [0.77, 5.31, 10.05], "In19": [6.91, 8.49, 10.23], "In20": [1.8, 7.13, 6.98], "In22": [9.34, 7.23, 0.67], "In23": [0.41, 2.23, 8.11], "In24": [10.26, 9.58, 2.92], "In25": [6.6, 9.94, 2.89], "In26": [8.74, 0.06, 5.82], "In27": [8.07, 1.68, 2.6], "In28": [3.11, 10.82, 2.07], "O31": [7.35, 0.31, 4.19], "O32": [2.55, 2.38, 8.59], "O33": [6.52, 2.78, 1.46], "O34": [9.59, 4.95, 4.11], "O35": [4.86, 9.64, 1.77], "O36": [6.28, 10.4, 9.69], "O38": [4.2, 0.91, 0.47], "O39": [7.32, 0.14, 1.3], "O40": [4.85, 8.11, 10.69], "O41": [3.12, 8.1, 5.57], "O42": [2.32, 6.7, 10.78], "O43": [8.38, 1.76, 9.99], "O45": [-0.3, 1.04, 6.32], "O46": [4.73, 1.13, 6.4], "O47": [8.35, 8.72, 2.84], "O48": [10.62, 3.54, 9.69], "O50": [3.13, 8.11, 8.32], "O53": [2.54, 10.84, 5.92], "O54": [7.48, 1.2, 7.02], "O55": [4.83, 5.9, 1.63], "O57": [1.58, 5.74, 5.36], "O58": [2.01, 1.74, 1.58], "O59": [10.21, 9.83, 4.98], "O60": [9.83, 0.32, 1.88], "O61": [4.28, 0.7, 3.52], "O62": [1.49, 4.88, 2.52], "O63": [0.06, 8.17, 1.47], "O64": [2.49, 2.66, 5.02], "O65": [2.33, 9.75, 10.97], "O66": [9.43, 3.0, 1.67], "O68": [5.83, 9.45, 6.72], "O69": [2.82, 7.77, 2.41], "O71": [6.26, 3.41, 4.51], "O72": [5.52, 6.72, 6.59], "O73": [7.91, 7.23, 5.45], "O74": [10.69, 3.65, 6.72], "O76": [5.61, 7.94, 3.61], "O78": [1.26, 10.63, 2.97], "O79": [8.48, 9.52, 7.16], "O80": [10.21, 5.37, 1.0], "O81": [8.65, 2.54, 4.64], "O83": [7.31, 7.06, 0.78], "O84": [0.37, 0.57, 9.56], "O85": [4.05, 5.6, 4.43], "O86": [0.77, 9.42, 7.93], "O87": [7.04, 5.26, 3.11], "O88": [1.9, 5.45, 8.27], "O89": [5.54, 2.17, 9.05], "O90": [0.26, 2.57, 3.48], "Zn91": [6.76, 10.7, 7.86], "Zn92": [4.38, 10.1, 10.39], "Zn93": [3.08, 5.02, 1.21], "Zn94": [7.48, 7.13, 3.58], "Zn96": [2.81, 2.15, 10.74], "Zn97": [7.3, 2.71, 8.27], "Zn98": [9.48, 8.19, 5.59], "Zn99": [2.25, 3.15, 3.17], "Zn100": [2.93, 4.37, 5.75], "Zn101": [6.34, 1.74, 5.47], "Zn102": [0.75, 10.42, 6.12], "Zn104": [8.36, 5.65, 8.82], "Zn105": [2.2, 6.36, 3.65], "Ni106": [7.92, 4.15, 4.28]}}, {"charge": "+2", "unpaired_electrons": 2, "carriers": "on or beside the defect", "lowest_of_the_charges_tried_at_fermi_levels": "above 0.93 eV and below 2.14 eV", "formation_energy_in_r2scan_ev": -1.94, "correction_included_in_hse06_ev": 0.94, "bonds_of_the_added_Ni": "O at 1.99, O at 2.00, O at 2.12, O at 2.17 Å", "atoms_with_most_spin": [{"atom": "Ni106", "spin": 1.77}], "other_minima": [{"uncorrected_energy_over_this_in_hse06_ev": 0.28, "unpaired_electrons": 0}], "unpaired_electrons_tried_in_either_method": [0, 2], "starts": {"HSE06": 3, "r²SCAN": 17}, "largest_force_ev_per_angstrom": 0.028, "relaxed_positions_of_atoms_that_moved_over_0.15_angstrom": {"Ga1": [1.97, 8.29, 0.86], "Ga8": [-0.14, 5.03, 2.79], "Ga10": [5.44, 5.16, 7.43], "Ga11": [4.79, 7.9, 2.0], "Ga12": [4.68, 7.0, 5.11], "Ga14": [3.98, 1.68, 7.92], "In18": [3.88, 9.66, 7.0], "In24": [10.84, 9.73, 3.12], "In25": [7.21, 9.94, 2.64], "In28": [2.84, 11.02, 1.86], "O34": [9.72, 5.71, 4.36], "O35": [5.96, 9.11, 1.36], "O39": [7.53, 0.44, 1.31], "O41": [2.97, 7.64, 5.23], "O51": [10.11, 6.82, 9.8], "O52": [7.79, 4.35, 10.23], "O55": [4.82, 6.15, 1.4], "O57": [1.6, 5.34, 5.55], "O60": [10.26, 0.0, 1.7], "O65": [2.22, 9.98, 10.94], "O69": [3.17, 8.75, 2.16], "O71": [6.41, 2.71, 4.18], "O73": [7.78, 7.1, 5.49], "O74": [10.31, 3.41, 6.58], "O76": [5.55, 7.82, 3.73], "O77": [4.11, 3.82, 7.26], "O79": [8.46, 9.54, 7.12], "O82": [7.07, 4.47, 6.92], "O83": [7.51, 6.83, 0.46], "O85": [4.43, 5.15, 4.87], "O87": [7.0, 5.19, 3.26], "O88": [1.77, 5.44, 8.38], "Zn94": [7.37, 7.11, 3.5], "Zn95": [10.59, 5.22, 6.17], "Zn97": [7.08, 2.72, 7.74], "Zn100": [2.94, 3.98, 5.74], "Zn103": [4.76, 1.98, 2.06], "Zn104": [8.31, 6.0, 9.53], "Zn105": [2.24, 6.4, 4.02], "Ni106": [7.89, 5.12, 5.23]}}, {"charge": "+1", "unpaired_electrons": 1, "carriers": "on or beside the defect", "lowest_of_the_charges_tried_at_fermi_levels": "above 2.14 eV", "formation_energy_in_r2scan_ev": -0.75, "correction_included_in_hse06_ev": 0.32, "bonds_of_the_added_Ni": "O at 1.88, O at 1.93, Zn at 2.58 Å", "atoms_with_most_spin": [{"atom": "Ni106", "spin": 1.02}], "other_minima": [{"uncorrected_energy_over_this_in_hse06_ev": 0.24, "unpaired_electrons": 1}], "unpaired_electrons_tried_in_either_method": [1, 3], "starts": {"HSE06": 2, "r²SCAN": 21}, "largest_force_ev_per_angstrom": 0.012, "relaxed_positions_of_atoms_that_moved_over_0.15_angstrom": {"O35": [5.81, 9.11, 1.38], "O51": [10.07, 6.77, 9.74], "O52": [7.81, 4.33, 10.21], "O73": [7.88, 7.19, 5.55], "O82": [7.18, 4.48, 7.49], "O83": [7.52, 6.83, 0.41], "Zn94": [7.65, 6.81, 3.58], "Zn104": [8.29, 5.94, 9.38], "Ni106": [8.03, 5.33, 6.04]}}, {"charge": "0", "unpaired_electrons": 0, "carriers": "on or beside the defect", "formation_energy_in_r2scan_ev": 1.52, "bonds_of_the_added_Ni": "O at 1.82, O at 1.86, Zn at 2.44, Zn at 2.50 Å", "other_minima": [{"uncorrected_energy_over_this_in_hse06_ev": -0.38, "unpaired_electrons": 2, "carriers": "some away from the defect"}, {"uncorrected_energy_over_this_in_hse06_ev": 0.33, "unpaired_electrons": 0}], "unpaired_electrons_tried_in_either_method": [0, 2], "starts": {"HSE06": 5, "r²SCAN": 20}, "largest_force_ev_per_angstrom": 0.014, "relaxed_positions_of_atoms_that_moved_over_0.15_angstrom": {"Ga10": [5.44, 5.07, 7.56], "O73": [7.94, 7.24, 5.58], "O75": [10.64, 7.29, 6.86], "O78": [1.4, 11.1, 3.42], "O82": [7.11, 4.32, 7.49], "Zn95": [10.31, 5.35, 6.0], "Zn97": [7.22, 2.52, 8.05], "Zn104": [8.44, 5.79, 8.84], "Ni106": [7.88, 5.61, 6.47]}}]}